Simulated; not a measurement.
{"formula": "MgCoSn4", "space_group": "I4/mcm", "property": "magnetic moments under pressure", "method": {"name": "r²SCAN, from cells of slightly less and more volume with the shape and atoms relaxed, at 0 K", "program": "dft", "known_error": "In our tests of r²SCAN on three strongly magnetic metals, the net moment's fall with pressure was within 12% of the measured one in two of them, but three times too small in YFe₂, and in 29 crystals whose d ln m/d ln V was 1 or more, another meta-GGA found no magnetic order in half, and typically differed by a factor of two in the rest."}, "notes": ["The values leave out spin–orbit coupling.", "The remaining notes are on the crystal's structure and ground state.", "r²SCAN puts the magnetic metals Cr, Fe and Co too low in energy beside many of their compounds, so one that has been made can seem unstable, most of all where that element is among its competing phases. r²SCAN puts grey tin, the reference for Sn, about 0.1 eV per atom too far below white tin, the metal (against the real difference in Mehl et al., arXiv:2010.07168). So a metal's formation energy can be about 0.1 eV too high for each Sn atom, as our fit to measured intermetallics also finds, with a wide scatter. That changes its energy above the hull only where elemental Sn is a competing phase.", "r²SCAN can give a metal moments that are too large, or that the real one lacks, and can choose the wrong order."], "values": {"log_moment_slope_with_log_volume": 1.36, "hydrostatic_bulk_modulus_GPa": 63.9}, "structure": {"cell": {"a": 6.667, "c": 11.729}, "sites": [["Mg", "4c", 0, 0, 0], ["Co", "4a", 0, 0, 0.25], ["Sn", "16l", 0.1591, 0.6591, 0.1413]], "relaxed_in": "r²SCAN", "starting_structure": "a calculated one, made by putting other elements into a structure from the Materials Project or the Crystallography Open Database and relaxing it with the learned potential PET-OMat"}, "ground_state": {"method": "r²SCAN", "program": "dft", "energy_above_hull_meV_per_atom": 127, "magnetic_order": "ferromagnetic"}, "notes_on_the_results": {"notes": ["With 2% less and more volume (steps of 0.02 in ln V), and the shape and atoms relaxed, in the same magnetic order, the pressure changes by +1.35 and −1.21 GPa, which is a bulk modulus of 63.9 GPa. Each 1% of volume changes a by 0.30% and c by 0.40%.", "The integral of the spin density's size, which is 0.29 μB per atom, changes by −2.71% when squeezed and by +2.74% when stretched, so d ln m/d ln V is 1.36. The net moment changes by −0.007 and +0.009 μB per formula unit."]}, "run_times": {"this_property": ["r²SCAN relaxation in a fixed cell, 7 runs (12 atoms, 432 k-points, spin-polarised): from 19 s (3 steps) to 68 s (4 steps) on 16 vCPUs, summing to 3.7 min."]}}